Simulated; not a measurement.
{"series": "The resistivity of Re in place of an atom in conductors for wiring", "what_changes": "the conductor, and the site in a compound", "about": "These values are gathered from the members' own records, and the series may have further members that aren't given here. A pair of members is compared in the methods that have both. The methods disagree on it if two put it in opposite orders, each by more than any stated margin, and it's otherwise too close to tell if one is within that margin. Signs are counted likewise. A percentage is null where the mean size is within the margin. Agreement between methods doesn't show that they're right.", "quantities": [{"quantity": "the added resistivity in the dilute limit, in µΩ·cm per at.%, as a mean over directions", "methods_and_checks": ["The cold residual resistivity of a lone relaxed defect, by plane-wave PAW DFT, with no spin–orbit coupling. This method passed its lab check on elemental metals. The main method differed from the measured residual resistivities of 67 solutes and vacancies, in 12 elemental metals, by 30% on average, where our limit for passing is 35%. The 6 vacancies were off by a factor of 1.6 on average (5 too high), and the 12 solutes in cobalt by a factor of 1.6 on average (11 too low). The worst was a magnetic solute, too low by a factor of 4.9 in r²SCAN, but within a quarter in three other functionals. The main method differed from 6 less certain values, among them Ru's only two, by a factor of 2.3 on average. We found no measurement for Rh, Ir or a compound."], "members": [{"member": "Cu: Re on the Cu site", "r²SCAN": 16.5, "PBEsol": 16.5, "RPBE": 16.9, "LAK": 16.7}, {"member": "Al3Sc: Re on the Al site", "r²SCAN": 30.5, "PBEsol": 30.8, "RPBE": 30.9, "LAK": 30.0}, {"member": "Al3Sc: Re on the Sc site", "r²SCAN": 21.8, "PBEsol": 21.7, "RPBE": 22.7, "LAK": 21.8}, {"member": "CoSi2: Re on the Co site", "note": "In r²SCAN it's only metastable, since the same atoms are 0.15 eV lower as a pair: Re in a hole 2.5 Å from a vacancy on the Co site.", "r²SCAN": 20.3, "PBEsol": 20.1, "RPBE": 20.3, "LAK": 20.4}, {"member": "CoSi2: Re on the Si site", "r²SCAN": 16.3, "PBEsol": 16.4, "RPBE": 16.4, "LAK": 15.9}, {"member": "CuAl2: Re on the Al site", "r²SCAN": 20.0, "PBEsol": 18.7, "RPBE": 18.1, "LAK": 20.4}, {"member": "CuAl2: Re on the Cu site", "r²SCAN": 14.9, "PBEsol": 13.9, "RPBE": 13.5, "LAK": 15.4}, {"member": "Ir: Re on the Ir site", "note": "Spin–orbit coupling, which these values lack, raises the small cell's by 25%.", "r²SCAN": 1.38, "PBEsol": 1.29, "RPBE": 1.35, "LAK": 1.54}, {"member": "Mo: Re on the Mo site", "note": "Spin–orbit coupling, which these values lack, raises the small cell's by 27%.", "r²SCAN": 0.199, "PBEsol": 0.182, "RPBE": 0.188, "LAK": 0.217}, {"member": "NiAl: Re on the Al site", "note": "It has a moment only in r²SCAN, and r²SCAN tends to overstate metals' moments.", "r²SCAN": 16.9, "PBEsol": 20.8, "RPBE": 21.1}, {"member": "NiAl: Re on the Ni site", "r²SCAN": 9.49, "PBEsol": 9.72, "RPBE": 9.8, "LAK": 9.32}, {"member": "Rh: Re on the Rh site", "r²SCAN": 1.74, "PBEsol": 1.63, "RPBE": 1.71, "LAK": 1.99}, {"member": "Ru: Re on the Ru site", "r²SCAN": 0.683, "PBEsol": 0.641, "RPBE": 0.681, "LAK": 0.809}, {"member": "RuAl: Re on the Al site", "r²SCAN": 5.31, "PBEsol": 5.25, "RPBE": 5.33, "LAK": 5.31}, {"member": "RuAl: Re on the Ru site", "note": "Spin–orbit coupling, which these values lack, raises the small cell's by 17%. In r²SCAN it lies 0.5 eV above two separate defects, Re on the Al site and Al on the Ru site, so it's probably only metastable against parting into those. It has a moment only in r²SCAN, and r²SCAN tends to overstate metals' moments.", "r²SCAN": 2.21, "PBEsol": 2.55, "RPBE": 2.61}, {"member": "Ta: Re on the Ta site", "r²SCAN": 1.3, "PBEsol": 1.19, "RPBE": 1.29, "LAK": 1.55}, {"member": "TiSi2: Re on the Si site", "note": "In r²SCAN it lies 0.4 eV above two separate defects, Re on the Ti site and Ti on the Si site, so it's probably only metastable against parting into those.", "r²SCAN": 27.7, "PBEsol": 28.2, "RPBE": 28.2, "LAK": 26.5}, {"member": "TiSi2: Re on the Ti site", "r²SCAN": 12.2, "PBEsol": 11.8, "RPBE": 12.2, "LAK": 12.3}, {"member": "Al: Re on the Al site", "r²SCAN": 7.53, "PBEsol": 7.12, "RPBE": 7.09, "LAK": 7.93}, {"member": "Co: Re on the Co site"}, {"member": "Nb: Re on the Nb site", "r²SCAN": 1.04, "PBEsol": 0.978, "RPBE": 1.02, "LAK": 1.15}, {"member": "W: Re on the W site", "note": "Spin–orbit coupling, which these values lack, raises the small cell's by 20%.", "r²SCAN": 0.476, "PBEsol": 0.442, "RPBE": 0.477, "LAK": 0.692}, {"member": "Ag: Re on the Ag site", "r²SCAN": 10.2, "PBEsol": 17.4, "RPBE": 11.3}, {"member": "Au: Re on the Au site", "r²SCAN": 9.7, "PBEsol": 17.1, "RPBE": 11.5}, {"member": "Ni: Re on the Ni site"}, {"member": "Pd: Re on the Pd site"}, {"member": "Pt: Re on the Pt site"}, {"member": "V: Re on the V site"}]}]}